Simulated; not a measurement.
{"formula": "Nb3Co5B2", "space_group": "P4/mbm", "property": "phonon-limited electrical resistivity", "method": {"name": "An attempt at harmonic phonons and their coupling to the electrons by linear response in r²SCAN, without spin–orbit coupling", "program": "dft", "known_error": "In our tests, several metals that have been made had an imaginary phonon in PBEsol, and of the 48 that didn't, three had one in r²SCAN."}, "notes": ["The run wasn't on the structure given, but on the one to which it relaxes again in r²SCAN without moments.", "The remaining notes are on the crystal's structure and ground state.", "r²SCAN puts the magnetic metals Cr, Fe and Co too low in energy beside many of their compounds, so one that has been made can seem unstable, most of all where that element is among its competing phases.", "r²SCAN can give a metal moments that are too large, or that the real one lacks, and can choose the wrong order."], "caution": "The crystal's structure or ground state is in some doubt; see the notes after the results.", "structure": {"cell": {"a": 8.859, "c": 2.95}, "sites": [["Nb", "2a", 0, 0, 0], ["Nb", "4g", 0.1767, 0.6767, 0], ["Co", "2c", 0, 0.5, 0.5], ["Co", "8j", 0.0673, 0.2244, 0.5], ["B", "4g", 0.3815, 0.8815, 0]], "relaxed_in": "r²SCAN", "starting_structure": "a calculated one from the Materials Cloud three-dimensional crystals database, as copied in the data set Massive Atomic Diversity"}, "values": {"resistivity_300K_microohm_cm": null}, "ground_state": {"method": "r²SCAN", "program": "dft", "energy_above_hull_meV_per_atom": 56, "magnetic_order": "ferromagnetic", "kind_of_order_is_decided_in_this_method": false}, "notes_on_the_results": {"notes": ["No value is given. The ground state has moments, which a run in PBEsol didn't keep, and this calculation is of the crystal without them.", "In r²SCAN it has an imaginary harmonic phonon, of 16.4i meV at q = (0.5, 0.5, 0.5) in the reciprocal axes of the cell that is given. The crystal may distort, or be held by its atoms' own motion, or the functional may be wrong. Over the two modes of that frequency, Co has 50% of the atoms' mean square displacement, B 37% and Nb 13%. That displacement is 50% along c and 50% in the plane of a and b. Of the mean square motion between Co and its nearest neighbours (B), nearly all is across the bonds.", "The remaining notes are on the crystal's structure and ground state.", "The magnetic order is undecided, since the lowest states are too close to rank with confidence."]}, "run_times": {"this_property": ["r²SCAN single point (20 atoms, 40 k-points): 18 s on 4 vCPUs (Intel Xeon).", "r²SCAN single point (20 atoms, 400 k-points): 21 s on 16 vCPUs (Intel Xeon).", "r²SCAN relaxation, 2 runs (20 atoms): 18 s (192 k-points, 4 steps) and 26 s (162 k-points, 8 steps) on 16 vCPUs (Intel Xeon).", "r²SCAN DFPT electron–phonon coupling with its ground state, Boltzmann resistivity and Eliashberg equations, stopped early after an imaginary phonon (20 atoms, 162 k-points, 6-point q-mesh): 4.3 min on 60 vCPUs (AMD EPYC).", "Together these used 4.6 vCPU-hours."]}}